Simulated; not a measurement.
{"formula": "Cs4Ce3NdS8", "space_group": "R-3m", "property": "relaxed structure and formation energy", "method": {"name": "r²SCAN+rVV10", "program": "our DFT code", "known_error": "On compounds with a large volume per atom in our tests, it missed measured formation enthalpies by 0.06 eV per atom and volumes by 1.7% on average. Its competing phases and elements may have used any of our builds. Put on one zero, their energies agreed within 0.13 meV per atom in nine of ten, but about one magnetic run in fifty ended in another state."}, "notes": ["A learned potential took the relaxation's first steps, and DFT finished it. No distortion of lower symmetry was looked for, except any that an order of spins or orbitals brings, so the crystal may be unstable against one.", "The hull is built from a list of measured and predicted phases of these elements, in the same method. Most of those were relaxed by a learned potential and then loosely by DFT, which in a few left the potential's cell as it was.", "A label such as Cs1 counts that element's sites, in the structure's order.", "The formation energy is relative to bcc Cs, fcc Ce, double hcp Nd and orthorhombic S₈.", "Our list of phases has no other structure of this formula, so none was compared.", "Nd is calculated as trivalent, with its 4f electrons held in the core, so their moment and levels are left out. Its PAW file is pslibrary's, regenerated with an added f projector that was set by agreement with VASP.", "Holding 4f in the core leaves false steps in formation energy from one lanthanide to the next. The energy above the hull mostly cancels these steps. r²SCAN leaves the 4f electron of trivalent Ce at the Fermi level, which can make an insulator a metal. A partly filled 4f shell has several states in r²SCAN, and a calculation can end in one that is up to 0.1 eV per atom above the lowest. A frozen 4f shell overstates the lanthanides' contraction. In our r²SCAN tests against measured cells, insulators' volumes were typically 2% too large with Pr or Nd and 1 to 2% too small with Dy to Tm, against 0.5% too large with Y, La or Lu.", "Beside the open 4f shell of trivalent Ce, Eu or Yb, the gap in r²SCAN+rVV10 usually opens at the 4f levels, and was 4 to 8 times too narrow in our tests on five oxides.", "r²SCAN+rVV10 can choose the wrong magnetic order, or give one to a crystal that really has none.", "The moment on Ce is the spin alone, without the orbital moment, which opposes the spin and is usually larger."], "caution": "Some of these results are doubtful; see the notes after them.", "values": {"formation_energy_eV_per_atom": -2.131, "energy_above_hull_meV_per_atom": 2, "band_gap_eV": 0.6, "density_g_per_cm3": 4.48, "volume_Å3_per_atom": 31.33, "magnetic_order_without_the_4f_moments_of_Nd": "ferromagnetic", "kind_of_order_is_decided_in_this_method": false, "net_moment_without_the_4f_moments_of_Nd_μB_per_formula_unit": 3.0, "dimensions_of_bonding": 3, "is_polar": false, "nearest_neighbours_Å": {"Nd–S": 2.87, "Ce–S": 2.88, "Cs–S": 3.5}, "neighbours": {"Cs1": "6 S at 3.51 Å", "Cs2": "6 S (4 at 3.50 and 2 at 3.51 Å)", "Ce": "6 S at 2.88 Å [CeS₆ octahedron, angles 85 to 95°]", "Nd": "6 S at 2.87 Å [NdS₆ octahedron, angles 85 to 95°]", "S1": "3 Ce at 2.88 Å and 3 Cs at 3.51 Å", "S2": "1 Nd at 2.87 Å, 2 Ce at 2.88 Å and 3 Cs (2 at 3.50 and 1 at 3.51 Å)"}, "lowest_mixture_of_other_formulas": [{"formula": "CsCeS2", "space_group": "P6_3/mmc", "share_of_atoms": 0.75, "formation_energy_eV_per_atom": -2.132, "structure_is_by_analogy": true}, {"formula": "CsNdS2", "space_group": "P6_3/mmc", "share_of_atoms": 0.25, "formation_energy_eV_per_atom": -2.136, "structure_is_from": "the Materials Project"}], "energy_above_that_mixture_meV_per_atom": 2}, "structure": {"cell": {"a": 8.489, "c": 24.097}, "sites": [["Cs", "3a", 0, 0, 0], ["Cs", "9e", 0.5, 0, 0], ["Ce", "9d", 0.5, 0, 0.5], ["Nd", "3b", 0, 0, 0.5], ["S", "6c", 0, 0, 0.2292], ["S", "18h", 0.1673, 0.8327, 0.104]], "relaxed_in": "r²SCAN+rVV10", "before_relaxation": {"source": "a calculated one from the Alexandria database", "space_group": "R-3m", "cell": {"a": 8.537, "c": 24.201}, "sites": [["Cs", "3a", 0, 0, 0], ["Cs", "9e", 0.5, 0, 0], ["Ce", "9d", 0.5, 0, 0.5], ["Nd", "3b", 0, 0, 0.5], ["S", "6c", 0, 0, 0.2282], ["S", "18h", 0.1665, 0.8335, 0.1049]]}}, "notes_on_the_results": {"notes": ["Through its 6 S, Ce shares edges with 4 Ce and 2 Nd. Through its 6 S, Nd shares edges with 6 Ce. That count leaves out Cs.", "The magnetic order is undecided, since the lowest states are too close to rank with confidence.", "The magnetic order is in doubt, since the runs that ranked the orders may have filled the orbitals differently.", "Whether the band gap is direct is left open, since the calculated cell is nearly 4 copies of a smaller one, whose bands it folds together."]}, "run_times": {"relaxation_and_ground_state": ["The learned potential PET-OMat, first guess at the structure, which DFT may not use (16 atoms): 7 s on 4 vCPUs (Intel Xeon).", "Our DFT code, r²SCAN+rVV10 single point, 4 runs (16 atoms, spin-polarised): from 1.7 min (32 k-points, light settings) to 4.3 min (25 k-points, light settings) on 4 vCPUs (Intel Xeon), summing to 14 min.", "Our DFT code, r²SCAN+rVV10 single point, 6 runs (spin-polarised): from 27 s (16 atoms, 25 k-points, light settings) to 16 min (32 atoms, 48 k-points) on 16 vCPUs (Intel Xeon), summing to 28 min.", "Our DFT code, r²SCAN+rVV10 relaxation (16 atoms, 50 k-points, spin-polarised, 5 steps): 2.1 min on 16 vCPUs (Intel Xeon).", "Our DFT code, r²SCAN+rVV10 single point (16 atoms, 25 k-points, light settings): 14 s on 4 vCPUs (Intel Xeon).", "Our DFT code, r²SCAN+rVV10 single point, 3 runs (32 atoms, spin-polarised): from 25 s (16 k-points, light settings) to 2.7 min (54 k-points) on 16 vCPUs (Intel Xeon), summing to 3.9 min.", "Our DFT code, r²SCAN+rVV10 single point with band energies, 2 runs (16 atoms, 108 k-points, spin-polarised): 1.7 min (bands at 48 k-points) and 4.8 min (bands at 3 k-points) on 16 vCPUs (Intel Xeon).", "Together these used 12 vCPU-hours."]}}